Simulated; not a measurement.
{"formula": "SrLa2Ge6", "space_group": "P6/mmm", "property": "orbital make-up of the electronic states", "method": {"name": "r²SCAN, with Löwdin's projections of the states", "program": "our DFT code", "known_error": "In our tests on 61 crystals, our DFT code and VASP agreed within 0.05 eV on a centre and 1 point on a share nine times in ten, but another choice of orbitals often changes a share by 10 to 60% of itself, and typically moves a centre by 0.1 eV, or by 0.3 for an early metal's d and 0.7 for a metal's p."}, "notes": ["Our DFT code projects the states on free atoms' orbitals, made orthogonal by Löwdin's method, and our own script averages over energy, so counts and shares are approximate.", "A shell's centre is the mean energy of the middle 80% of its filled states, over all its element's atoms, and its marks are the means around their 10% and 90% points. Its count includes its share of the bonds, so a formally empty shell has one too.", "Energies are from the Fermi level, and states are counted down to −12 eV, or −17 for La 5d, Ge 4s and Ge 4p. A shell may have gaps between its marks, so its centre is a mean and needn't be a level. Weight in a distant band can pull a mark far out, and the centre too.", "Densities of states are of both spins, and are converged to about 5%, except beside narrow peaks and in dips. Those at the Fermi level are averaged over about 0.1 eV, so beside a steep edge they take in its tail.", "The rest of the states lies in shells that aren't named, such as most elements' outer s, or in no orbital, as between the atoms. Most metals' empty p shells aren't projected on, so their neighbours' counts and shares take in part of that weight.", "The empty d shell of Sr is projected on for the shares, and not for the counts.", "The d shells of Sr and La are wide enough to take in part of the neighbours' states, so their weight in the filled states and at the Fermi level can be too high.", "The f shell of La is empty in the free atom, so its count is mixed in from other states, and its weight in the filled states and at the Fermi level depends much on the projection."], "structure": {"cell": {"a": 7.654, "c": 4.357}, "sites": [["Sr", "1a", 0, 0, 0], ["La", "2c", "1/3", "2/3", 0], ["Ge", "6k", 0.3359, 0, 0.5]], "relaxed_in": "r²SCAN", "starting_structure": "a calculated one from the Alexandria database"}, "values": {"filled_shells": {"La 5d": {"electrons_per_atom": 2.1, "centre_eV": -2.43, "lower_mark_eV": -8.5, "upper_mark_eV": -0.5}, "La 4f": {"electrons_per_atom": 0.2, "centre_eV": -1.4, "lower_mark_eV": -5.5, "upper_mark_eV": -0.1}, "Ge 4s": {"electrons_per_atom": 1.4, "centre_eV": -8.58, "lower_mark_eV": -11.2, "upper_mark_eV": -2.2}, "Ge 4p": {"electrons_per_atom": 2.8, "centre_eV": -3.26, "lower_mark_eV": -8.0, "upper_mark_eV": -0.9}}, "states_at_the_fermi_level_per_eV_per_atom": 0.52, "mean_states_per_eV_per_atom_in_ranges_from_the_fermi_level": {"−1.5 to 0 eV": 0.45, "−0.3 to 0 eV": 0.45, "0 to 0.3 eV": 0.64, "0 to 1.5 eV": 0.57}, "shares_at_the_fermi_level_percent": {"Ge 4p": 42, "La 5d": 24, "Ge 4s": 15, "La 4f": 7, "Sr 4d": 6, "the rest": 5}, "states_at_the_fermi_level_per_eV_per_atom_of_its_element": {"Sr 4d": 0.3, "La 5d": 0.56, "La 4f": 0.17, "Ge 4s": 0.12, "Ge 4p": 0.33}}, "ground_state": {"method": "r²SCAN", "program": "our DFT code", "energy_above_hull_meV_per_atom": 69, "magnetic_order": "none"}, "notes_on_the_results": {"notes": ["Within 1.5 eV of the Fermi level the density of states, per eV and atom and averaged over about 0.1 eV, is highest (0.69) at +1.25 eV. Within 1.5 eV of the Fermi level it is lowest (0.32) at −0.70 eV."]}, "run_times": {"this_property": ["Our DFT code, r²SCAN single point with density of states, 2 runs (9 atoms, 288 k-points, 1,500-point k-mesh for the density of states): 16 s each on 16 vCPUs (AMD EPYC).", "Of these, the runs added for the analysis of the shells (methods run: r²SCAN) used 4.3 vCPU-minutes.", "Of these, the runs added for the analysis of the Fermi level (methods run: r²SCAN) used 4.3 vCPU-minutes.", "A calculation may also rest on runs that weren't added for it."]}}